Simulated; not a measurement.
{"formula": "Pb(OH)I", "space_group": "Pnma", "property": "electric field gradients and quadrupole couplings", "method": {"name": "r²SCAN", "program": "dft", "known_error": "In our tests on 74 crystals, 83 quadrupole couplings of various elements lay typically 10% from the measured ones, and within 25% four times in five, though small ones can be far off."}, "notes": ["The gradients are for atoms at rest. Vzz is the tensor's principal value of largest size. A coupling is the size of eQVzz/h, for the isotope's tabulated quadrupole moment Q (Stone, IAEA, INDC(NDS)-0833, 2021).", "Spin–orbit coupling is left out, which can move the gradients at and beside Pb and I. In our tests it moved some heavy elements' by next to nothing, and Bi's in Bi₂Se₃ by over half.", "We haven't compared a gradient at Pb with measurement, so the known error doesn't cover it.", "Our tests had no ²H. Where water or a CH₃, NH₃ or NH₄ group turns, a measured coupling is an average, and can be far smaller.", "The remaining notes are on the crystal's structure and ground state.", "The gap in r²SCAN is typically 20 to 30% too narrow, by our tests.", "With spin–orbit coupling a gap in r²SCAN is usually too narrow, so it needn't be nearer the real one than the gap without."], "values": {"sites": {"Pb": {"Vzz_1e21_V_per_m2": -13.3, "asymmetry": 0.77}, "O": {"Vzz_1e21_V_per_m2": 10.4, "asymmetry": 0.06, "isotope": "17O", "quadrupole_coupling_size_MHz": 6.46, "highest_NQR_line_MHz": 1.94}, "H": {"Vzz_1e21_V_per_m2": 4.28, "asymmetry": 0.0, "isotope": "2H", "quadrupole_coupling_size_MHz": 0.296, "highest_NQR_line_MHz": 0.222}, "I": {"Vzz_1e21_V_per_m2": 7.48, "asymmetry": 0.12, "Vzz_axis": "along c", "isotope": "127I", "quadrupole_coupling_size_MHz": 124, "highest_NQR_line_MHz": 37.2}}}, "structure": {"cell": {"a": 7.913, "b": 4.233, "c": 10.558}, "sites": [["Pb", "4c", 0.1803, 0.25, 0.0794], ["O", "4c", 0.3858, 0.25, 0.4656], ["H", "4c", 0.3145, 0.25, 0.3911], ["I", "4c", 0.4483, 0.25, 0.819]], "relaxed_in": "r²SCAN", "starting_structure": "a calculated one from the Materials Project"}, "ground_state": {"method": "r²SCAN", "program": "dft", "energy_above_hull_meV_per_atom": 0, "magnetic_order": "none"}, "notes_on_the_results": {"notes": ["Among the atoms of I, Vzz lies along 2 different directions.", "By Löwdin's projections, I's p orbital along the axis of Vzz holds 1.76 electrons, and the two across it 1.82 each on average. These counts move charge from anions to cations, so they compare only between sites with like neighbours, and to about 0.03 electron. In our tests an imbalance of under 0.2 electron followed the gradient poorly."]}, "run_times": {"this_property": ["r²SCAN single point with electric field gradients (16 atoms, 120 k-points): 17 s on 4 vCPUs (AMD EPYC).", "r²SCAN single point (16 atoms, 120 k-points): 29 s on 4 vCPUs (AMD EPYC).", "Together these used 3.1 vCPU-minutes."]}}